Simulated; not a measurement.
{"formula": "Ag2ZnGeSe4", "space_group": "I-4", "property": "point defect", "of": {"defect": "Tm on Ag's site", "site": ["Ag", "2c", 0, 0.5, 0.25]}, "method": {"name": "HSE06 supercell at one k-point, with the atoms held where r²SCAN left them after a search in PBEsol, and corrected for its size, with the 4f electrons of Tm held in the core, as many as Tm³⁺ has", "program": "VASP 6.6.1, with our DFT code for the band gap and the permittivities, and pydefect 0.10.1 for the correction", "known_error": "This sort of defect wasn't checked systematically, but donors' levels deeper than 0.1 eV were 0.3 eV from measured ones on average, and anion vacancies' 0.5 eV; any level at which the 4f shell of Tm gains or loses an electron is missing, and so is any charge that needs one."}, "notes": ["Charges from +2 to 0 were calculated, in a supercell of 48 atoms whose images lie 11.0 Å apart. There, at one mean-value k-point, away from Γ, VASP relaxed twelve defect structures with PBEsol, and then, with r²SCAN, the best at each charge that the defect held. A relaxation stops, often at its first step in the second functional, once it is predicted to gain under 4 meV more in the first or 8 meV in the second, and that gain is counted. One that runs out of steps may have up to 50 meV left. The size correction (after Kumagai and Oba) uses a static permittivity of 11.1 to 11.2 by axis. Of two sites it is on the one that is lowest at a charge of +2, by 0.06 eV in PBEsol. Its other charges were started only there, and on another site its levels may differ.", "Only the nearest neighbours are listed, so longer bonds may be left out.", "The remaining notes are on the crystal's structure and ground state.", "r²SCAN puts Cu's and Ag's filled d levels too high, so such a compound's gap is typically 0.6 to 1.1 eV too narrow, and can close."], "caution": "Some of these results are doubtful; see the notes after them.", "structure": {"cell": {"a": 6.005, "c": 11.012}, "sites": [["Ag", "2a", 0, 0, 0], ["Ag", "2c", 0, 0.5, 0.25], ["Zn", "2b", 0, 0, 0.5], ["Ge", "2d", 0, 0.5, 0.75], ["Se", "8g", 0.2171, 0.2576, 0.6261]], "relaxed_in": "r²SCAN", "starting_structure": "a guess, made by putting other elements into another crystal's structure, and relaxing or resizing it with learned potentials"}, "values": {"host_band_gap_eV": 1.26, "stable_charges": [2, 0], "further_charges_may_be_stable": true, "transition_levels": [{"charges": "+2/0", "above_valence_band_eV": 1.18, "below_conduction_band_eV": 0.08}]}, "ground_state": {"method": "r²SCAN", "program": "our DFT code", "energy_above_hull_meV_per_atom": 0, "magnetic_order": "none"}, "notes_on_the_results": {"notes": ["VASP then ran HSE06 on three of the defect's structures and on the perfect cell, with the atoms held. Those are the states that were stable in r²SCAN or might become so, and the hybrid hasn't tested any other charge. The valence-band top is the perfect cell's highest level, moved by r²SCAN's step from its k-point to the true top, and the gap of 1.3 eV is HSE06's by our DFT code.", "As the Fermi level rises through the gap, the defect's charge goes from +2 to 0. (+2/0) lies 1.18 eV above the valence-band top and 0.08 eV below the conduction-band bottom. It takes more than one electron at once, but there the charge +1 lies 0.03 eV higher by a hydrogen-like estimate, so near that a negative U isn't shown. No negative state was found to be stable in the gap.", "Counting from the valence-band top, the study from r²SCAN's energies, in the same gap, has (+2/0) at 1.04 eV.", "At a charge of +2, it has 4 Se at 2.73 Å, where Ag had 4 Se at 2.67 Å. At a charge of 0, it has 4 Se at 2.57 to 2.76 Å, where Ag had 4 Se at 2.67 Å, and lies 0.7 Å off the site, and one Se atom has moved 0.9 Å towards the defect's site.", "The 4f electrons of Tm are held in the core, so any band edge, level or trapping that they would bring is left out. No run was made at a negative charge, since the search stops where PBEsol shows no level of the defect's own for more electrons, so such a state isn't ruled out."]}, "run_times": {"this_property": ["Our DFT code, r²SCAN single point (8 atoms, 4×4×4 k-mesh): 9 s on 4 vCPUs (AMD EPYC).", "Our DFT code, HSE06 single point with band energies (8 atoms, 75 k-points, bands at 2 k-points): 84 s on 16 vCPUs (AMD EPYC).", "Our DFT code, r²SCAN single point with band energies (8 atoms, 5×5×5 k-mesh, bands at 4 k-points): 14 s on 4 vCPUs (AMD EPYC).", "Our DFT code, r²SCAN DFPT Γ-point phonons, permittivity and Born charges with their ground state (8 atoms, 200 k-points, further k-points of its own for the field's response): 1.9 min on 16 vCPUs (AMD EPYC).", "pydefect, finite-size charge corrections, 11 runs: 2 to 3 s each on 4 vCPUs, summing to 23 s.", "Its runs, timed or not, include those on the perfect crystal, and the semilocal search for the defect's structures."]}}